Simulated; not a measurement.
{"material": "A free film of polar orthorhombic (Pca2₁) Hf0.5Zr0.5O2 with (101) faces, 8 layers of cations thick, in a 1×2 cell, at its crystal's own lattice, with 3 × (F⁻ added on the polarisation's positive face and O replaced by F on its negative one) in the cell", "series": ["A free film of polar orthorhombic (Pca2₁) Hf0.5Zr0.5O2 with (101) faces, 8 layers of cations thick, in a 1×2 cell, at its crystal's own lattice. What changes is what cancels the polarisation's bound charge.", "A free film of a compound in the phase polar orthorhombic (Pca2₁) with (101) faces, 8 layers of cations thick, in a 1×2 cell, at its crystal's own lattice, with 3 × (F⁻ added on the polarisation's positive face and O replaced by F on its negative one) in the cell. What changes is the compound.", "A free film of polar orthorhombic (Pca2₁) Hf0.5Zr0.5O2 with (101) faces, 8 layers of cations thick, in a 1×2 cell, at its crystal's own lattice, with n × (F⁻ added on the polarisation's positive face and O replaced by F on its negative one) in the cell. What changes is the number n."], "method": "Plane-wave PAW DFT in VASP 6.6.1, with static nuclei and a 600 eV cutoff, on a neutral periodic film of Zr16Hf16O61F6 with 14 Å of vacuum and a dipole correction. It was cut from the crystal's r²SCAN+rVV10 structure (indexed on a cell of 5.248, 5.039 and 5.061 Å at 90.0°, 90.2° and 90.0°), with a face of 5.039 × 14.608 Å at 90.0°. Hf and Zr fill alternate planes, which cross the film. Energies are on a 2×1 k-mesh that is shifted off Γ. Levels are on a 2×1 one with Γ, which can miss a band's edge, and so are HSE06's energies, as differences from r²SCAN+rVV10's. One-shot HSE06 is HSE06's energy and levels on r²SCAN+rVV10's orbitals, without self-consistency. There is no vibrational energy, substrate or electrode. The learned potential PET-MAD, with an electrostatic term of ours, relaxed 1130 arrangements of a face on 1 cut of the crystal, with the inside held, and then 48 whole films. It also relaxed 9 starts made from the forms that like films take at another thickness or strain, in a smaller cell or in a like compound, or from its own with Hf and Zr exchanged. With steps from PET-MAD, r²SCAN+rVV10 relaxed 4 structures, and this is the lowest that keeps the phase. The others ended +0.05, +0.05 and +0.17 eV from it. No larger cell was searched, and no other phase unless this film or a like one fell into it. Its cations were cut only as they can be in the face's smallest cell. Every atom was free, with no symmetry. The other functionals' values are single points on that structure and on its crystal's. By our own marks, a film keeps its phase if at most a twentieth of its middle layers' bonds break, as few are new, and as vectors they lie within 0.35 Å of the crystal's on average. A bond that moves by over 1.2 Å counts as broken.", "known_errors": ["We have no measured energy for this sort of ending.", "The crystals' ionisation energies in HSE06, one-shot or self-consistent, against 9 from photoemission on oxides and GaN: 7% off on average (our mark is 10%), and 3 are too large in size; the changes between them are 71% off (mark 50%), and 24 of 27 go the right way. This missed our marks.", "A search with twice the effort, from another seed, found a lower form, by over 0.02 J/m², in 3 of 34 films with an ending or moved ions that keep their phase. The largest gain was 0.09 J/m², or 8% of their mean surface energy.", "The records give the forms so found, but a film with no such start may have missed as much.", "In PBEsol, Quantum ESPRESSO's energies for each area differ from VASP's by 1.1% on average, in 82 of our bare films.", "On average over the 306 of our bare Hf0.5Zr0.5O2 films that had both, one-shot HSE06 differs from self-consistent HSE06 by 0.2% in the energy for each area, +0.05 eV (+0.6%) in the ionisation energy and +0.13 eV (+2.4%) in the gap."], "doubts": ["Some of these results are doubtful; see the notes after them."], "thickness_at_the_crystal's_density_nm": 1.45, "r²SCAN+rVV10_phase": "Of the 162 bonds that its middle has as cut, it has broken 2, and it has made 1 new. As vectors they lie 0.22 Å from the crystal's. The coordination there is 6.7. So it keeps its phase.", "energies": {"about": "The film's energy over that of its crystal and the gases, for the area of its two faces, so it's their mean. The cell takes up 6 HF and gives off 3 H2O, as free molecules at 0 K.", "excess_energy_J_per_m2": {"r²SCAN+rVV10": 1.054, "r²SCAN": 0.835, "PBEsol": 0.804, "LDA": 0.98, "one-shot HSE06": 0.785, "spread_as_percent_of_the_main_value": 26}, "the_compound's_usual_phase": "monoclinic (P2₁/c)", "the_film's_energy_over_that_phase's_crystal_and_the_gases_meV_per_cation": {"r²SCAN+rVV10": 341.3, "r²SCAN": 294.4, "PBEsol": 286.1, "LDA": 324.7, "one-shot HSE06": 291.5}, "its_own_crystal's_part_of_that_meV_per_cation": {"r²SCAN+rVV10": 38.7, "r²SCAN": 54.6, "PBEsol": 55.2, "LDA": 43.3, "one-shot HSE06": 66.1}, "energy_of_the_change_from_the_bare_film_eV": {"for": "each pair of charges", "r²SCAN+rVV10": -3.531, "r²SCAN": -3.418, "PBEsol": -3.148, "LDA": -3.294, "one-shot HSE06": -3.119, "methods_agree_on_the_sign": "yes"}}, "r²SCAN+rVV10_stress": {"about": "The film's stress beyond its crystal's, as the mean of its two faces. It's positive where a face would shrink, and x is along the cell's first axis.", "excess_stress_N_per_m": {"xx": 1.07, "yy": 3.75, "xy": -1.03}}, "r²SCAN+rVV10_polarisation": {"the_crystal's_bound_charge_by_formal_charges": "1.73 e on each face of the cell (38 μC/cm²), positive on the bottom", "opposite_charge_of_the_moved_ions_e": 3, "cations'_mean_shift_against_the_anions_along_x_y_and_the_normal_A": {"in_the_crystal": [0.0, -0.211, -0.197], "in_the_film's_middle": [-0.002, -0.284, -0.312]}, "about_that_shift": "The film's is the crystal's, plus the mean change in each middle cation's offset from the centre of the 8 anions that are its nearest in the unstrained crystal.", "that_shift_in_the_middle_along_the_crystal's_as_percent_of_it": 146}, "levels_eV": {"the_top's_vacuum_over_the_bottom's": {"r²SCAN+rVV10": -0.31, "r²SCAN": -0.32, "PBEsol": -0.27, "LDA": -0.27}, "about_the_edges": "Against the vacuum beside each face. The film's own edges are its last filled and first empty levels, wherever in the film they lie. The crystal's edges are those of the bulk, placed by the mean potential at the middle layers' cations, so they leave out surface states and confinement.", "the_film's_own_edges": {"r²SCAN+rVV10": {"top": {"ionisation_energy": 7.05, "electron_affinity": 3.32}, "bottom": {"ionisation_energy": 7.37, "electron_affinity": 3.64}, "gap": 3.73}, "one-shot HSE06": {"top": {"ionisation_energy": 7.8, "electron_affinity": 2.9}, "bottom": {"ionisation_energy": 8.12, "electron_affinity": 3.21}, "gap": 4.9}}, "the_crystal's_edges": {"r²SCAN+rVV10": {"top": {"ionisation_energy": 7.28, "electron_affinity": 2.78}, "bottom": {"ionisation_energy": 7.6, "electron_affinity": 3.1}, "gap": 4.5}, "one-shot HSE06": {"top": {"ionisation_energy": 8.03, "electron_affinity": 2.31}, "bottom": {"ionisation_energy": 8.34, "electron_affinity": 2.62}, "gap": 5.72}}, "change_in_the_crystal's_ionisation_energy_from_the_bare_film_as_the_faces'_mean": {"r²SCAN+rVV10": 0.78, "one-shot HSE06": 0.78, "methods_agree_on_the_sign": "yes"}}, "r²SCAN+rVV10_structure": {"about": "Coordinations are Hoppe's effective ones, with their weighted bond lengths. An anion's charge is Bader's, with its hydrogens'. A face's anions are those down to 1.2 Å under its outer layer of cations.", "space_group_within_0.05_A": "P1", "its_cut_leaves_two_like_faces": false, "the_crystal": {"coordination": 6.8, "bond_A": 2.139, "bader_charge_e": 2.67, "anions": ["8 O on 3 cations at 2.11 Å, -1.33 e", "8 O on 4 cations at 2.18 Å, -1.34 e"]}, "layers_of_cations_from_the_top": {"coordination": [5.0, 6.6, 6.6, 6.7, 6.8, 6.8, 6.6, 5.1], "bond_A": [2.034, 2.136, 2.14, 2.139, 2.159, 2.155, 2.149, 2.051], "bader_charge_e": [2.62, 2.67, 2.66, 2.67, 2.67, 2.67, 2.66, 2.63]}, "spacings_between_them_A": [1.69, 1.891, 1.753, 1.85, 1.744, 1.884, 1.632], "their_changes_from_the_crystal's_percent": [-7.0, 4.0, -3.6, 1.7, -4.1, 3.6, -10.2], "each_face's_anions_and_any_foreign_ones_inside": {"top": ["2 F on 1 cation at 1.92 Å, -0.71 e", "1 F on 2 cations at 2.17 Å, -0.79 e", "7 O on 3 cations at 2.13 Å, -1.31 e"], "bottom": ["1 F on 1 cation at 1.92 Å, -0.71 e", "2 F on 2 cations at 2.26 Å, -0.77 e", "1 O on 2 cations at 2.00 Å, -1.26 e", "5 O on 3 cations at 2.15 Å, -1.32 e"]}, "cell_A": [[5.039, 0.0, 0.0], [0.0, 14.608, 0.0], [0.0, 0.0, 30.6]], "fractional_positions": {"F": "0.8200 0.6149 0.7720; 0.8225 0.1139 0.7713; 0.0815 0.8028 0.7098; 0.8936 0.5776 0.2855; 0.9067 0.0668 0.2779; 0.1861 0.2801 0.2280", "O": "0.4966 0.2461 0.7129; 0.5518 0.4949 0.7100; 0.5692 0.7458 0.7087; 0.5779 0.0003 0.7083; 0.9879 0.2659 0.7056; 0.0918 0.6132 0.6843; 0.0855 0.1040 0.6787; 0.9427 0.4201 0.6530; 0.4501 0.3634 0.6506; 0.4554 0.8676 0.6505; 0.9488 0.9227 0.6491; 0.5431 0.1286 0.6480; 0.5400 0.6228 0.6477; 0.9315 0.7451 0.6232; 0.9328 0.2427 0.6168; 0.0948 0.5605 0.5955; 0.5544 0.4914 0.5934; 0.5673 0.9943 0.5922; 0.0970 0.0593 0.5907; 0.4664 0.7507 0.5906; 0.4669 0.2512 0.5888; 0.0927 0.3763 0.5631; 0.0917 0.8772 0.5618; 0.9169 0.6999 0.5347; 0.4573 0.6237 0.5332; 0.4610 0.1236 0.5319; 0.5536 0.8807 0.5307; 0.5603 0.3777 0.5295; 0.9214 0.1916 0.5294; 0.9065 0.5184 0.5147; 0.9216 0.0098 0.5036; 0.0984 0.3344 0.4761; 0.1054 0.8318 0.4752; 0.5605 0.7536 0.4737; 0.4389 0.5072 0.4728; 0.5355 0.2520 0.4709; 0.4533 0.0118 0.4703; 0.1064 0.6487 0.4526; 0.0830 0.1423 0.4427; 0.8836 0.4973 0.4305; 0.9067 0.9644 0.4164; 0.4584 0.8889 0.4145; 0.5465 0.6423 0.4109; 0.4442 0.3933 0.4104; 0.5549 0.1361 0.4080; 0.8890 0.3058 0.4010; 0.9044 0.7798 0.3965; 0.0931 0.6191 0.3615; 0.0818 0.1013 0.3560; 0.4438 0.7779 0.3554; 0.4275 0.2655 0.3543; 0.5453 0.5237 0.3522; 0.0478 0.4467 0.3474; 0.5545 0.0108 0.3468; 0.1077 0.9210 0.3390; 0.8806 0.2713 0.3133; 0.8579 0.7766 0.3092; 0.4381 0.4018 0.2933; 0.4067 0.6582 0.2929; 0.4334 0.1471 0.2906; 0.3582 0.9035 0.2671", "Hf": "0.7354 0.6198 0.7108; 0.7530 0.1375 0.7108; 0.2570 0.2323 0.6551; 0.2847 0.7343 0.6533; 0.7478 0.8619 0.5923; 0.7396 0.3621 0.5921; 0.2749 0.4929 0.5357; 0.2744 0.9938 0.5338; 0.7404 0.6176 0.4749; 0.7304 0.1228 0.4734; 0.2755 0.7561 0.4200; 0.2546 0.2598 0.4174; 0.7519 0.8832 0.3627; 0.6966 0.3840 0.3536; 0.2500 0.5287 0.3070; 0.2554 0.0193 0.2987", "Zr": "0.7100 0.3639 0.7009; 0.7301 0.8766 0.6985; 0.2824 0.5017 0.6471; 0.2927 0.0056 0.6445; 0.7448 0.6286 0.5845; 0.7411 0.1317 0.5841; 0.2742 0.2610 0.5273; 0.2779 0.7596 0.5269; 0.7404 0.8909 0.4686; 0.7323 0.3902 0.4650; 0.2511 0.5282 0.4103; 0.2672 0.0232 0.4062; 0.7173 0.6603 0.3471; 0.7090 0.1516 0.3443; 0.2431 0.7915 0.2988; 0.2513 0.2756 0.2899"}}, "notes_on_the_results": {"doubts": ["By formal charges, the crystal's polarisation and any moved ions leave over 11 μC/cm² on each face. So its energy and stress include those of the field and the changed polarisation throughout it, and aren't its faces' own.", "The bare film that its change counts from is only metastable, 0.21 J/m² over one that has left the phase, in r²SCAN+rVV10."]}, "run_times": ["a crystal's r²SCAN+rVV10 relaxation in VASP, with steps from PET-MAD, 5 runs (12 to 24 atoms): 246 to 776 s each on 16 vCPUs (AMD EPYC, Intel Xeon).", "a search of the faces with the learned potential PET-MAD, 5 runs (48 to 99 atoms): 270 to 1,545 s each on 16 vCPUs (AMD EPYC, Intel Xeon).", "a film's r²SCAN+rVV10 relaxation in VASP, with steps from PET-MAD, 5 runs (99 atoms): 1,197 to 2,442 s each on 32 vCPUs (AMD EPYC, Intel Xeon).", "relaxations with the learned potential PET-MAD, 6 runs (48 to 99 atoms): 37 to 101 s each on 8 vCPUs (AMD EPYC, Intel Xeon).", "a film's single points in VASP, in r²SCAN+rVV10, r²SCAN, PBEsol and the LDA, with Bader's charges by critic2 (99 atoms): 3,151 s on 32 vCPUs (Intel Xeon).", "a film's one-shot HSE06 single point in VASP, after one in r²SCAN+rVV10 (99 atoms): 1,677 s on 32 vCPUs (AMD EPYC).", "a crystal's single points in VASP, in r²SCAN+rVV10, r²SCAN, PBEsol and the LDA, with Bader's charges by critic2, 3 runs (12 to 24 atoms): 169 to 322 s each on 16 vCPUs (AMD EPYC).", "a crystal's one-shot HSE06 single point in VASP, after one in r²SCAN+rVV10 (24 atoms): 235 s on 16 vCPUs (AMD EPYC).", "a crystal's one-shot HSE06 single point in VASP, after one in r²SCAN+rVV10, 3 runs (12 atoms): 174 to 288 s each on 8 vCPUs (AMD EPYC).", "a film's r²SCAN+rVV10 relaxation in VASP, with steps from PET-MAD, 5 runs (48 atoms): 386 to 1,364 s each on 16 vCPUs (AMD EPYC, Intel Xeon).", "a film's single points in VASP, in r²SCAN+rVV10, r²SCAN, PBEsol and the LDA, with Bader's charges by critic2 (48 atoms): 1,227 s on 16 vCPUs (AMD EPYC).", "a film's one-shot HSE06 single point in VASP, after one in r²SCAN+rVV10 (48 atoms): 612 s on 16 vCPUs (AMD EPYC).", "a film's HSE06 single point in VASP, after one in r²SCAN+rVV10 (48 atoms): 5,408 s on 32 vCPUs (Intel Xeon).", "a crystal's single points in VASP, in r²SCAN+rVV10, r²SCAN, PBEsol and the LDA, with Bader's charges by critic2 (12 atoms): 143 s on 8 vCPUs (Intel Xeon).", "a crystal's HSE06 single point in VASP, after one in r²SCAN+rVV10 (12 atoms): 976 s on 32 vCPUs (AMD EPYC).", "a molecule's r²SCAN+rVV10 relaxation in VASP, and its single points in the other functionals, 2 runs (2 to 3 atoms): 457 to 496 s each on 16 vCPUs (AMD EPYC)."]}